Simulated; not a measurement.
{"formula": "ZnV2O6", "space_group": "C2/m", "property": "point defect", "of": {"defect": "Cl on O's site", "site": ["O", "4i", 0.3458, 0, 0.8888]}, "method": {"name": "r²SCAN supercell at one k-point, searched from several starting structures in PBEsol, corrected for its size, and set against HSE06's band edges", "program": "VASP 6.6.1, with our DFT code for the band edges and the permittivity, and pydefect 0.10.1 for the correction", "known_error": "Twenty donors' levels were 0.15 eV from measured ones on average, but the seven deeper than 0.1 eV were 0.4 off and the worst 1.4; formation energies were 0.5 eV off for Schottky and Frenkel pairs, nearly all in halides, and a like calculation of neutral oxygen vacancies was 0.8 eV off."}, "notes": ["Charges from +1 to −1 were calculated, in a supercell of 72 atoms whose images lie 9.6 Å apart. There, at one mean-value k-point, away from Γ, VASP relaxed nine defect structures with PBEsol, and then, with r²SCAN, the best at each charge that the defect held. A relaxation stops, often at its first step in the second functional, once it is predicted to gain under 4 meV more in the first or 8 meV in the second, and that gain is counted. One that runs out of steps may have up to 50 meV left. The size correction (after Kumagai and Oba) uses a static permittivity of 10 to 27 by axis. Of three sites it is on the one that is lowest at a charge of +1, by 0.79 and 1.92 eV in PBEsol. Its other charges were started only there, and on another site its levels may differ.", "Only the nearest neighbours are listed, so longer bonds may be left out. In such a compound of V, HSE06's gap may be too wide as well as too narrow, and the levels' depths err with it. The edges' error also passes into the formation energies of charged states, and of those with a shallow or localised carrier.", "The remaining notes are on the crystal's structure and ground state.", "A measured crystal that otherwise matches it is reported with a distortion to a lower symmetry, which the calculated one lacks.", "In our tests on thirteen oxides of pentavalent V, the gap in r²SCAN was from 13% narrower than the measured one to 30% wider, and more often wider."], "caution": "Some of these results are doubtful; see the notes after them.", "values": {"host_band_gap_eV": 3.82, "stable_charges": [1, 0], "transition_levels": [{"charges": "+1/0", "above_valence_band_eV": 2.41, "below_conduction_band_eV": 1.4}], "formation_energy_with_fermi_level_at_valence_band_top_eV": {"+1": -1.23, "0": 1.18}, "formation_energy_with_fermi_level_in_mid_gap_eV": 0.67, "growth_for_these_energies": {"favours_the_defect": "most", "chemical_potentials_from_elements_at_0_K_eV": {"Cl": -1.2, "O": -1.38}, "in_equilibrium_with": ["Cl₂ gas at 1000 K and 1 bar", "solid Zn₂V₂O₇ from the Materials Project", "solid V₆O₁₃ from the Materials Project"]}, "unpaired_electrons": {"+1": 0, "0": 1}, "capture_of_a_carrier": {"charge_before": 0, "captures": "hole", "zero_phonon_line_eV": 2.41, "relaxation_energy_eV": 0.43, "mean_phonon_energy_meV": 90, "huang_rhys_factor": 4.8, "classical_barrier_to_nonradiative_capture_eV": 2.28, "emission_peak_if_radiative_eV": 1.98, "emission_width_at_300_K_eV": 0.48}}, "structure": {"cell": {"a": 9.265, "b": 3.477, "c": 6.633, "beta": 110.34}, "sites": [["Zn", "2a", 0, 0, 0], ["V", "4i", 0.1958, 0, 0.6607], ["O", "4i", 0.0379, 0, 0.7276], ["O", "4i", 0.3059, 0, 0.4325], ["O", "4i", 0.3458, 0, 0.8888]], "relaxed_in": "r²SCAN", "starting_structure": "a measured one from the Crystallography Open Database"}, "ground_state": {"method": "r²SCAN", "program": "our DFT code", "energy_above_hull_meV_per_atom": 4, "magnetic_order": "none"}, "notes_on_the_results": {"notes": ["Aligned by the mean electrostatic potential, HSE06's valence-band top lies 0.71 eV below r²SCAN's, and its conduction-band bottom 0.53 eV above r²SCAN's, whose gap is 2.58 eV with the supercell's settings. Unless it is said below, a deep level stays put while those edges move, so its depth changes by that edge's shift.", "At a charge of +1, it has 2 Zn at 2.36 to 2.41 Å, 1 V at 2.40 Å and 4 O at 2.80 to 2.86 Å, where O had 1 V at 1.66 Å, 2 Zn at 2.21 Å and 4 O at 2.68 to 2.73 Å. At a charge of 0, with one unpaired electron and 73% of the atoms' spin on two V, it has 2 Zn at 2.37 to 2.41 Å, 1 V at 2.41 Å and 3 O at 2.83 to 2.87 Å, where O had 1 V at 1.66 Å, 2 Zn at 2.21 Å and 3 O at 2.68 to 2.73 Å.", "These energies put the crystal 4 meV per atom above its competing phases of other formulas, which is within the functional's error, so it is taken as level with them, which narrows the chemical potentials' range or fixes them.", "At a charge of 0 the defect can capture a hole from the valence-band top, which frees 2.41 eV. The atoms then move, by 1.4 amu^½ Å in mass-weighted distance, and give 0.43 eV to phonons, so the emission peaks at 1.98 eV. Of that relaxation, 0.22 eV is the correction for the cell's size, mostly for the ions' polarisation beyond it. The motion and its forces are only those within the cell. By the forces that set off that motion, the phonons' mean energy is 90 meV, and so the Huang–Rhys factor is 4.8. That makes the band 0.46 eV wide at half its height in the cold, and 0.48 eV at 300 K. The two states' parabolas cross 2.3 eV up, which is the classical barrier to capture without light. Any error in HSE06's gap passes into these energies. Stiff modes rule the phonons' mean energy, so the Huang–Rhys factor is a lower bound. In our tests in GaN, this method's emission peaks were 0.15 to 0.9 eV too low.", "At a charge of −1 the extra electrons spread widely from each of the search's usual starting structures that settled in PBEsol, whose conduction band lies too low. So three distorted starting structures were relaxed again at a k-point where that band lies 0.10 eV higher. None gave a settled structure with those electrons localised in the gap. A DX centre isn't ruled out.", "Cl₂ and O₂ are taken as no richer than at 1000 K and 1 bar, and all else is at 0 K. With the Fermi level less than 1.23 eV above the valence-band top its energy is below zero, so it would form until it had pushed the Fermi level back.", "The remaining notes are on the crystal's structure and ground state.", "The crystal's relaxation began in space group C2 with 9 atoms in the primitive cell, and ended within 0.03 Å of the higher symmetry of space group C2/m."]}, "run_times": {"this_property": ["Our DFT code, r²SCAN single point (9 atoms, 108 k-points): 6 s on 4 vCPUs (AMD EPYC).", "Our DFT code, HSE06 single point with band energies (9 atoms, 108 k-points, bands at 5 k-points): 45 s on 16 vCPUs (AMD EPYC).", "Our DFT code, r²SCAN single point with band energies (9 atoms, 240 k-points, bands at 4 k-points): 20 s on 4 vCPUs (Intel Xeon).", "Our DFT code, r²SCAN DFPT Γ-point phonons, permittivity and Born charges with their ground state (9 atoms, 144 k-points, further k-points of its own for the field's response): 17 s on 16 vCPUs (AMD EPYC).", "pydefect, finite-size charge corrections, 13 runs: 2 to 3 s each on 4 vCPUs, summing to 32 s.", "Its runs, timed or not, include those on the perfect crystal, and any on an element, but not those behind its hull of competing phases."]}}